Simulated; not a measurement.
{"formula": "Mg3WO6", "space_group": "R-3", "property": "point defect", "of": {"defect": "Li on Mg's site"}, "method": {"name": "r²SCAN supercell at one k-point, searched from several starting structures in PBEsol, relaxed in VASP, given its energies by single points in our DFT code, corrected for its size, and set against HSE06's band edges", "program": "VASP 6.6.1 for the supercells' structures, with our DFT code for their energies, our DFT code for the band edges and the permittivity, and pydefect 0.10.1 for the correction", "known_error": "Twenty-four acceptors' levels were 0.26 eV from measured ones on average, and mostly too deep, and localised holes were up to 0.8 eV too deep; formation energies were 0.5 eV off for Schottky and Frenkel pairs, nearly all in halides, and a like calculation of neutral oxygen vacancies was 0.8 eV off. All those tests but the oxygen vacancies' had VASP's energies for the supercells, and not our DFT code's. The cells weren't relaxed again in our DFT code, which would usually change the energies only slightly. A capture's relaxation and emission peak are more sensitive to that."}, "notes": ["Charges from +3 to −1 were calculated, in a supercell of 80 atoms whose images lie 10.2 Å apart. There, at one mean-value k-point, away from Γ, VASP relaxed 16 defect structures with PBEsol, and then, with r²SCAN, the best at each charge that the defect held. A relaxation stops, often at its first step in the second functional, once it is predicted to gain under 4 meV more in the first or 8 meV in the second, and that gain is counted. One that runs out of steps may have up to 50 meV left. The size correction (after Kumagai and Oba) uses a static permittivity of 15 to 22 by axis.", "Its structure at a charge of +1 isn't described here, and may differ by bonds that are broken or made. Only the nearest neighbours are listed, so longer bonds may be left out. In such a compound of W, HSE06's gap may be too wide as well as too narrow, and the levels' depths err with it. The edges' error also passes into the formation energies of charged states, and of those with a shallow or localised carrier.", "The remaining notes are on the crystal's structure and ground state.", "In a wide-gap oxide of Ti, V, Nb, Ta, Mo or W, the gap in r²SCAN is typically 0 to 15% below the measured edge of absorption, by our tests.", "With spin–orbit coupling a gap in r²SCAN is usually too narrow, so it needn't be nearer the real one than the gap without."], "caution": "Some of these results are doubtful; see the notes after them.", "structure": {"cell": {"a": 8.619, "c": 10.155}, "sites": [["Mg", "18f", 0.0423, 0.2698, 0.2075], ["W", "3a", 0, 0, 0], ["W", "3b", 0, 0, 0.5], ["O", "18f", 0.0211, 0.1862, 0.8859], ["O", "18f", 0.0248, 0.1979, 0.3974]], "relaxed_in": "r²SCAN", "starting_structure": "a calculated one from the Alexandria database"}, "values": {"host_band_gap_eV": 4.81, "stable_charges": null, "transition_levels": [{"charges": "+2/+1", "above_valence_band_eV": null, "below_conduction_band_eV": null}, {"charges": "+1/0", "above_valence_band_eV": null, "below_conduction_band_eV": null}, {"charges": "0/-1", "above_valence_band_eV": 1.45, "below_conduction_band_eV": 3.35, "kind": "hole localised at the defect"}], "formation_energy_with_fermi_level_at_valence_band_top_eV": {"+2": null, "+1": null, "0": 1.46, "-1": 2.91}, "formation_energy_with_fermi_level_in_mid_gap_eV": 0.51, "growth_for_these_energies": {"favours_the_defect": "most", "chemical_potentials_from_elements_at_0_K_eV": {"Li": -2.96, "Mg": -4.85}, "in_equilibrium_with": ["the phases into which the crystal would decompose, in its place", "O₂ gas at 1000 K and 1 bar", "solid MgO from the Materials Project", "solid MgWO₄ from the Materials Project", "solid Li₂MgW₂O₈ from OQMD"]}, "unpaired_electrons": {"+2": null, "+1": 0, "0": 1, "-1": 0}, "capture_of_a_carrier": {"charge_before": 0, "captures": "electron", "zero_phonon_line_eV": 3.35, "relaxation_energy_eV": 1.6, "mean_phonon_energy_meV": 50, "huang_rhys_factor": 32.1, "classical_barrier_to_nonradiative_capture_eV": 0.48, "emission_peak_if_radiative_eV": 1.75, "emission_width_at_300_K_eV": 0.77}}, "ground_state": {"method": "r²SCAN", "program": "our DFT code", "energy_above_hull_meV_per_atom": 33, "magnetic_order": "none"}, "notes_on_the_results": {"notes": ["Aligned by the mean electrostatic potential, HSE06's valence-band top lies 0.76 eV below r²SCAN's, and its conduction-band bottom 0.40 eV above r²SCAN's, whose gap is 3.65 eV with the supercell's settings. These values leave out spin–orbit coupling, which narrows the ground state's gap by 0.10 eV. Unless it is said below, a deep level stays put while those edges move, so its depth changes by that edge's shift.", "The formation energies and levels are from single points in our DFT code with r²SCAN, at the same k-point, on the structures that VASP relaxed: the perfect cell's and the defect's at charges of +3, +2, +1 and −1, and also as the trapped hole distorts it. The elements' energies are our DFT code's too, as the chemical potentials are. The structures, the spins, the orbitals that decide which states count and the relaxation that follows a capture are VASP's. So are r²SCAN's own gap and band edges above, and the energy by which the perfect crystal traps a carrier, which therefore compares only roughly with the energies here.", "At the level (0/−1) the hole is localised on a single O (one with 1 Li, 2 Mg and 1 W neighbours). Its energy is taken from the orbital that it empties, in the distorted cell with that orbital filled, since r²SCAN would spread it out, and moves with the valence-band top from r²SCAN to HSE06.", "At a charge of −1, it has 6 O at 1.99 to 2.36 Å, where Mg had 6 O at 2.01 to 2.22 Å. At a charge of +2, with one unpaired electron and 88% of the atoms' spin on two O, it has 6 O at 1.93 to 2.26 Å, where Mg had 6 O at 2.01 to 2.22 Å, and lies 0.4 Å off the site, and one O atom has moved 1.2 Å off its site, and two O have formed a bond of 1.33 Å. At a charge of 0 the defect has the localised hole. 76% of its orbital is on one O, with 8% on another O nearby. The first O's bond to W, of 1.89 Å, lengthens by 0.25 Å, its 2 bonds to Mg, of 2.00 to 2.19 Å, change by between −0.05 and +0.02 Å, and its bond to Li, of 2.23 Å, lengthens by 0.32 Å.", "These energies put the crystal 33 meV per atom above its competing phases of other formulas, so it is taken as level with them, which narrows the chemical potentials' range or fixes them.", "At a charge of 0 the defect can capture an electron from the conduction-band bottom, which frees 3.35 eV. The atoms then move, by 3.5 amu^½ Å in mass-weighted distance, and give 1.60 eV to phonons, so the emission peaks at 1.75 eV. Of that relaxation, 0.40 eV is the correction for the cell's size, mostly for the ions' polarisation beyond it. The motion and its forces are only those within the cell. By the forces that set off that motion, the phonons' mean energy is 50 meV, and so the Huang–Rhys factor is 32. That makes the band 0.67 eV wide at half its height in the cold, and 0.77 eV at 300 K. The two states' parabolas cross 0.48 eV up, which is the classical barrier to capture without light. Any error in HSE06's gap passes into these energies. Stiff modes rule the phonons' mean energy, so the Huang–Rhys factor is a lower bound. The electron is taken from its band's edge, though by this method it first traps itself in this crystal, by 0.83 eV, which would lower the zero-phonon line by as much. In our tests in GaN, this method's emission peaks were 0.15 to 0.9 eV too low.", "Where this defect's charge is +2 or +1, an atom has left its site, or a carrier lies some way off, so the defect has no clear centre. The size correction's point charge is then put at whichever of several places, among the defect's parts, makes the correction largest. One point charge describes so extended a defect only roughly, so those energies and their levels are less sure.", "The closed shell at a charge of +1 came out unstable beside a stable open one, from whose structure it wasn't started. So a lower form or spin of it may have been missed, and its energy and levels aren't settled. By this method a hole also traps itself in the perfect crystal, by 1.02 eV, so no more than the rest of its depth binds it to the defect.", "O₂ is taken as no richer than at 1000 K and 1 bar, and all else is at 0 K. With the Fermi level near enough to the valence-band top, or less than 1.89 eV below the conduction-band bottom, its energy is below zero, so it would form until it had pushed the Fermi level back.", "With two or more holes, this defect may have a lower structure than the search found, since two O atoms can then bond, and not every pair was tried. So the values that this is likeliest to change aren't given, and the others are for the structures that were found.", "At one or more charges, the potentials at the distant atoms, on which the correction for the supercell's size is aligned, disagree among themselves. So that correction is unusually uncertain there, and the values that it's likeliest to spoil aren't given."]}, "run_times": {"this_property": ["Our DFT code, r²SCAN single point (20 atoms, 54 k-points): 12 s on 4 vCPUs (AMD EPYC).", "Our DFT code, HSE06 single point with band energies (20 atoms, 3×3×3 k-mesh, bands at 5 k-points): 60 s on 16 vCPUs (AMD EPYC).", "Our DFT code, r²SCAN single point with band energies (20 atoms, 108 k-points, bands at 4 k-points): 12 s on 4 vCPUs (AMD EPYC).", "Our DFT code, r²SCAN DFPT Γ-point phonons, permittivity and Born charges with their ground state (20 atoms, 54 k-points, further k-points of its own for the field's response): 34 s on 16 vCPUs (AMD EPYC).", "pydefect, finite-size charge corrections, 27 runs: 2 to 4 s each on 4 vCPUs (Intel Xeon), summing to 61 s.", "Our DFT code, r²SCAN single point, 6 runs (80 atoms, 1 k-point): from 17 s to 34 s (spin-polarised, charged cell) on 4 vCPUs (Intel Xeon), summing to 2.2 min.", "Our DFT code, r²SCAN single point with band energies (20 atoms, 108 k-points, bands at 14 k-points): 25 s on 4 vCPUs (Intel Xeon).", "Its runs, timed or not, include those on the perfect crystal, and any on an element, but not those behind its hull of competing phases."]}}